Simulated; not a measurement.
{"formula": "VMo2Cr", "space_group": "F-43m", "property": "magnetic ground state among collinear orders", "method": {"name": "r²SCAN", "program": "dft", "known_error": "On metals of V to Ni other than oxides and halides in our tests, it told rightly whether a magnet has a net moment or is an antiferromagnet in 82 of 96, made strong magnets' net moments 14% too large on average, and gave moments to 13 of 22 that have no magnetic order. Its competing phases and elements may have used any of our builds. Put on one zero, their energies agreed within 0.13 meV per atom in nine of ten, but about one magnetic run in fifty ended in another state."}, "notes": ["The moments are spins alone, and a site's is that within a sphere whose radius is about 0.4 of its atom's shortest bond.", "A label such as Mo1 counts that element's sites, in the structure's order.", "Moments that are too large can reverse the polarisation's sign, as they do in iron.", "r²SCAN puts the magnetic metals Cr, Fe and Co too low in energy beside many of their compounds, so one that has been made can seem unstable, most of all where that element is among its competing phases.", "In our tests r²SCAN made most magnetic metals' net moments too large, a few by over half. A weak moment can be several times too large, and even a large one may not be real."], "caution": "Some of these results are doubtful; see the notes after them.", "values": {"magnetic_order": "ferrimagnetic", "kind_of_order_is_decided_in_this_method": true, "net_moment_μB_per_formula_unit": 0.53, "magnetisation_T": 0.11, "site_moments_μB": {"V": -1.05, "Mo1": -0.45, "Mo2": 0.39, "Cr": 1.72}, "spin_polarisation_at_fermi_level_percent": -16, "list_of_orders": [{"order": "the ground state's order (spins opposed in all of the Cr–V pairs at 2.65 Å)", "energy_meV_per_magnetic_atom": 0}, {"order": "no moments", "energy_meV_per_magnetic_atom": 32}]}, "structure": {"cell": {"a": 6.11}, "sites": [["V", "4a", 0, 0, 0], ["Mo", "4b", 0.5, 0.5, 0.5], ["Mo", "4c", 0.25, 0.25, 0.25], ["Cr", "4d", 0.75, 0.75, 0.75]], "relaxed_in": "r²SCAN", "starting_structure": "a calculated one from the Open Quantum Materials Database"}, "ground_state": {"method": "r²SCAN", "program": "dft", "energy_above_hull_meV_per_atom": 103}, "notes_on_the_results": {"notes": ["By their coarse meshes of k-points, the list's energies can be several meV off.", "The polarisation is averaged over about 0.1 eV, and is negative since it favours the minority spin.", "Spins are opposed in all of the Cr–V pairs at 2.65 Å.", "This is the lowest state found from 14 collinear starts. The list's distances and energies, per V or Cr atom, are from rougher runs with fewer k-points, on the structure relaxed from parallel spins. Some spins of a parallel start turned over by themselves, so there is no relaxed parallel state to compare with."]}}